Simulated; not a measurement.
{"formula": "CuScO2", "space_group": "R-3m", "property": "point defect", "of": {"defect": "C on O's site"}, "method": {"name": "HSE06 supercell at one k-point, with the atoms held where r²SCAN left them after a search in PBEsol, and corrected for its size", "program": "VASP 6.6.1, with our DFT code for the band gap and the permittivities, and pydefect 0.10.1 for the correction", "known_error": "Only two deep acceptors' levels were checked, which were 0.06 and 0.13 eV deeper than measured."}, "notes": ["Charges from +2 to −2 were calculated, in a supercell of 60 atoms whose images lie 9.6 Å apart. There, at one mean-value k-point, away from Γ, VASP relaxed 16 defect structures with PBEsol, and then, with r²SCAN, the best at each charge that the defect held. A relaxation stops, often at its first step in the second functional, once it is predicted to gain under 4 meV more in the first or 8 meV in the second, and that gain is counted. One that runs out of steps may have up to 50 meV left. The size correction (after Kumagai and Oba) uses a static permittivity of 8.0 to 14.8 by axis.", "VASP then ran HSE06 on six of the defect's structures and on the perfect cell, with the atoms held. Those are the states that were stable in r²SCAN or might become so, and the hybrid hasn't tested any other charge. The valence-band top is the perfect cell's highest level, moved by r²SCAN's step from its k-point to the true top, and the gap of 3.6 eV is HSE06's by our DFT code.", "Each charge's spin was chosen in PBEsol, at a k-point that splits degenerate levels, so a higher one may be the true one. Only the nearest neighbours are listed, so longer bonds may be left out.", "The remaining notes are on the crystal's structure and ground state.", "r²SCAN binds monovalent Cu in oxides too weakly against divalent Cu and the metal, by about 0.1 eV for each Cu atom in our test against measurement. So it makes Cu₂O unstable against CuO and Cu, though the real one is stable.", "r²SCAN puts Cu's and Ag's filled d levels too high, so such a compound's gap is typically 0.8 to 1.5 eV too narrow, and can close."], "caution": "Some of these results are doubtful; see the notes after them.", "values": {"host_band_gap_eV": 3.6, "stable_charges": [0, -1, -2], "transition_levels": [{"charges": "0/-1", "above_valence_band_eV": 1.68, "below_conduction_band_eV": 1.92}, {"charges": "-1/-2", "above_valence_band_eV": 2.26, "below_conduction_band_eV": 1.34}]}, "structure": {"cell": {"a": 3.216, "c": 17.031}, "sites": [["Cu", "3a", 0, 0, 0], ["Sc", "3b", 0, 0, 0.5], ["O", "6c", 0, 0, 0.107]], "relaxed_in": "r²SCAN", "starting_structure": "a measured one from the Crystallography Open Database"}, "ground_state": {"method": "r²SCAN", "program": "our DFT code", "energy_above_hull_meV_per_atom": 12, "magnetic_order": "none"}, "notes_on_the_results": {"notes": ["As the Fermi level rises through the gap, the defect's charge goes from 0 to −1, then −2. (0/−1) lies 1.68 eV above the valence-band top and 1.92 eV below the conduction-band bottom. (−1/−2) lies 2.26 eV above the valence-band top and 1.34 eV below the conduction-band bottom. No positive state was found to be stable in the gap (though the crossing (+2/0) lies only 0.20 eV inside the valence band).", "Counting from the valence-band top, the study from r²SCAN's energies, in the same gap, has (+2/+1) at 0.33 eV; (+1/0) at 0.36 eV; (0/−1) at 1.74 eV; (−1/−2) at 2.29 eV.", "At a charge of −2, it has 1 Cu at 1.78 Å and 3 Sc at 2.10 Å, where O had 1 Cu at 1.82 Å and 3 Sc at 2.12 Å. At a charge of −1, with one unpaired electron and 43% of the atoms' spin on one C, it has 1 Cu at 1.76 Å and 3 Sc at 2.16 to 2.19 Å, where O had 1 Cu at 1.82 Å and 3 Sc at 2.12 Å. At a charge of 0, with two unpaired electrons and 48% of the atoms' spin on one C, it has 1 Cu at 1.74 Å and 3 Sc at 2.28 Å, where O had 1 Cu at 1.82 Å and 3 Sc at 2.12 Å.", "HSE06 often makes so wide a gap too narrow, by a few tenths of an eV or, in the widest, by over 2 eV, so levels may lie further from one edge or both than is given, and one just inside the true gap may be missed."]}, "run_times": {"this_property": ["Our DFT code, r²SCAN single point (4 atoms, 196 k-points): 3 s on 4 vCPUs (AMD EPYC).", "Our DFT code, HSE06 single point with band energies, 2 runs (4 atoms, 196 k-points): 7 s (bands at 1 k-point) and 23 s (bands at 3 k-points) on 16 vCPUs (AMD EPYC).", "Our DFT code, r²SCAN single point with band energies (4 atoms, 432 k-points, bands at 4 k-points): 3 s on 4 vCPUs (AMD EPYC).", "Our DFT code, r²SCAN DFPT Γ-point phonons, permittivity and Born charges with their ground state (4 atoms, 338 k-points, further k-points of its own for the field's response): 13 s on 4 vCPUs (AMD EPYC).", "pydefect, finite-size charge corrections, 26 runs: 2 to 3 s each on 4 vCPUs, summing to 54 s.", "Its runs, timed or not, include those on the perfect crystal, and the semilocal search for the defect's structures."]}}